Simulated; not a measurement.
{"subject": "Segregation of Ga to the coincidence interface of Mo(110) with Ti-terminated TiN(111)", "series": ["Guests at the coincidence interface of Mo(110) with Ti-terminated TiN(111), in which the guest changes", "Ga at the interfaces of Mo (bcc), in which the other material or the faces that meet changes"], "method": "Plane-wave PAW r²SCAN, at a cutoff of 510 eV, with no spin–orbit coupling, zero-point energy or entropy. The periodic cell has 175 sites and one guest for every 0.98 nm² of the interface, 7.7 Å from its images. Its size is fixed, and its second interface, whose atoms are held, is 13.5 Å away across the Mo. The learned potential PET-MAD proposed forms at the interface from 43 starts. r²SCAN relaxed 9 of those forms, mostly the likeliest to be lowest. The perfect crystal, in a cell of 128 sites, was searched likewise. The starts had the guest both on sites and in holes, and an atom that it replaces goes to the perfect crystal. A guest beside a vacancy wasn't tried, and a large one may lie lower there. Nor was it tried on the sites of the TiN or inside that, where it may lie lower. Relaxations ran to 0.015 eV/Å, looser than the program's default, on 4 k-points with a Gaussian smearing of 0.25 eV. Each energy is a single point on 24 k-points, at a smearing of 0.15 eV, with a search for lower electronic states, extrapolated to no smearing. In those the program solves a few k-points and interpolates to the rest, which isn't its default, and the search's trials take a coarser mesh. The other cells' meshes are about as dense. The other methods are such single points on r²SCAN's lowest structures, scaled to their own volume of Mo: PBEsol (480 eV, lengths × 0.9932) and RPBE (480 eV, lengths × 1.008). Neighbours are an element's atoms up to 1.25 times as far as its nearest. A segregation energy is a form's energy less that of the guest's lowest form in the perfect crystal, so a negative one means that the interface binds it. Whether the guest would dissolve or precipitate isn't tested.", "known_errors": "In our tests on 6 cases at interfaces, twice the area moved the lowest segregation energy by 0.04 eV on average (8% of the mean size, and at most 0.11 eV), and the change in the work of separation by 0.07 eV on average (8% of the mean size, and at most 0.18 eV). Harder searches on other potentials found a form over 0.05 eV lower, in the bulk or at the interface, in none of 20 random cases, and on the faces in 4 of 20. None of those tests had a compound wire or SiO2. ", "lab_check": "Too few measurements could be compared to pass or fail our segregation energies at interfaces. Against the only one, a loosely measured enthalpy at Al's interface with Al₂O₃, r²SCAN bound the guest too weakly, by 57% of the measured size.", "clean_interface": {"method": "r²SCAN", "surface_cells_of_wire_and_partner": [14, 13], "angle_between_their_shortest_lattice_vectors_deg": 0.8, "wire_strain_percent": 0, "partner_principal_strains_percent": [0.2, -2.7], "wire_thickness_A": 13.5, "partner_thickness_A": 9.7, "wire_atoms_in_a_full_layer": 14, "wire_atoms_added_at_the_interface": 0, "wires_outer_layers": [{"atoms": 14, "spacing_from_the_partners_first_layer_A": 2.35}], "pairs_across_the_interface": {"Mo-N": {"shortest_A": 3.59}, "Mo-Ti": {"shortest_A": 2.71, "within_3.77_A": {"pairs_per_nm2": 51.9, "mean_A": 3.07}}}, "work_of_separation_J_m2": 5.09, "work_of_parting_one_layer_within_the_wire_J_m2": 6.05, "found_by": "learned potentials' searches over translations and the number of the wire's atoms, with the lowest forms relaxed in r²SCAN. The orientation and termination were chosen, and the interface was kept sharp."}, "in_the_perfect_crystal": [{"form": "in place of Mo", "r²SCAN": {"site_without_the_guest": {"neighbours": "14 Mo at a mean 2.91 Å", "Voronoi_volume_A3": 15.6}, "guest_to_neighbours_A": {"Mo": [2.76, 2.76, 2.76, 2.76, 2.76, 2.76, 2.76, 2.76, 3.11, 3.11, 3.11, 3.11, 3.11, 3.11]}, "guest_Voronoi_volume_A3": 15.9, "largest_move_of_the_host_A": 0.04, "guest_Bader_charge_e": -0.21}}], "at_the_interface": [{"form": "in place of Mo, 1.2 Å from the plane", "such_places_per_nm2": 1.02, "r²SCAN": {"site_without_the_guest": {"neighbours": "10 Mo at a mean 2.89 Å, 3 Ti at a mean 2.96 Å and 3 N at a mean 4.14 Å", "Voronoi_volume_A3": 16.1}, "guest_to_neighbours_A": {"Mo": [2.71, 2.72, 2.72, 2.74, 2.8, 2.82, 3.07, 3.09, 3.11, 3.22], "Ti": [2.71, 2.99, 3.08], "N": [3.52, 4.4]}, "guest_Voronoi_volume_A3": 16.3, "largest_move_of_the_host_A": 0.08, "guest_Bader_charge_e": -0.54, "segregation_energy_eV": -0.42}}, {"form": "in place of Mo, 1.2 Å from the plane", "such_places_per_nm2": 1.02, "r²SCAN": {"site_without_the_guest": {"neighbours": "10 Mo at a mean 2.89 Å, 3 Ti at a mean 2.97 Å and 3 N at a mean 4.15 Å", "Voronoi_volume_A3": 16.2}, "guest_to_neighbours_A": {"Ti": [2.71, 3.01, 3.06], "Mo": [2.71, 2.71, 2.72, 2.73, 2.8, 2.82, 3.09, 3.09, 3.1, 3.24], "N": [3.52, 4.35]}, "guest_Voronoi_volume_A3": 16.3, "largest_move_of_the_host_A": 0.08, "guest_Bader_charge_e": -0.54, "segregation_energy_eV": -0.42}}, {"form": "in place of Mo, 1.2 Å from the plane", "such_places_per_nm2": 1.02, "r²SCAN": {"site_without_the_guest": {"neighbours": "10 Mo at a mean 2.89 Å and 3 Ti at a mean 2.92 Å", "Voronoi_volume_A3": 16.1}, "guest_to_neighbours_A": {"Ti": [2.72, 2.89, 3.02], "Mo": [2.72, 2.74, 2.77, 2.78, 2.8, 2.82, 3.01, 3.11, 3.13, 3.14]}, "guest_Voronoi_volume_A3": 16.3, "largest_move_of_the_host_A": 0.07, "guest_Bader_charge_e": -0.58, "segregation_energy_eV": -0.4}}, {"form": "in place of Mo, 1.2 Å from the plane", "such_places_per_nm2": 1.02, "r²SCAN": {"site_without_the_guest": {"neighbours": "10 Mo at a mean 2.89 Å and 3 Ti at a mean 2.92 Å", "Voronoi_volume_A3": 16.2}, "guest_to_neighbours_A": {"Ti": [2.72, 2.94, 2.95], "Mo": [2.73, 2.73, 2.76, 2.77, 2.81, 2.84, 3.03, 3.13, 3.15, 3.15]}, "guest_Voronoi_volume_A3": 16.3, "largest_move_of_the_host_A": 0.09, "guest_Bader_charge_e": -0.58, "segregation_energy_eV": -0.4}}, {"form": "in place of Mo, 1.2 Å from the plane", "such_places_per_nm2": 1.02, "r²SCAN": {"site_without_the_guest": {"neighbours": "10 Mo at a mean 2.89 Å and 3 Ti at a mean 2.92 Å", "Voronoi_volume_A3": 16.0}, "guest_to_neighbours_A": {"Mo": [2.72, 2.74, 2.78, 2.79, 2.8, 2.8, 3.0, 3.07, 3.12, 3.15], "Ti": [2.73, 2.84, 3.1], "N": [3.72, 3.92, 4.04]}, "guest_Voronoi_volume_A3": 16.2, "largest_move_of_the_host_A": 0.08, "guest_Bader_charge_e": -0.58, "segregation_energy_eV": -0.36}}, {"form": "in place of Mo, 1.2 Å from the plane", "such_places_per_nm2": 1.02, "r²SCAN": {"site_without_the_guest": {"neighbours": "10 Mo at a mean 2.90 Å and 3 Ti at a mean 2.94 Å", "Voronoi_volume_A3": 16.3}, "guest_to_neighbours_A": {"Ti": [2.73, 2.88, 3.03], "Mo": [2.73, 2.73, 2.75, 2.77, 2.81, 2.85, 3.05, 3.12, 3.16, 3.17], "N": [3.72, 3.92, 4.0]}, "guest_Voronoi_volume_A3": 16.4, "largest_move_of_the_host_A": 0.12, "guest_Bader_charge_e": -0.57, "segregation_energy_eV": -0.35}}, {"form": "in place of Mo, 1.2 Å from the plane (the roomiest site)", "such_places_per_nm2": 1.02, "r²SCAN": {"site_without_the_guest": {"neighbours": "10 Mo at a mean 2.91 Å, 3 Ti at a mean 2.97 Å and 3 N at a mean 3.97 Å", "Voronoi_volume_A3": 16.5}, "guest_to_neighbours_A": {"Mo": [2.74, 2.75, 2.75, 2.78, 2.8, 2.85, 3.07, 3.1, 3.17, 3.19], "Ti": [2.76, 2.82, 3.16], "N": [3.66, 4.02, 4.02]}, "guest_Voronoi_volume_A3": 16.6, "largest_move_of_the_host_A": 0.15, "guest_Bader_charge_e": -0.56, "segregation_energy_eV": -0.27}}, {"form": "in place of Mo, 3.4 Å from the plane (the tightest site)", "such_places_per_nm2": 1.02, "r²SCAN": {"site_without_the_guest": {"neighbours": "14 Mo at a mean 2.90 Å", "Voronoi_volume_A3": 15.5}, "guest_to_neighbours_A": {"Mo": [2.72, 2.75, 2.75, 2.76, 2.77, 2.77, 2.77, 2.78, 3.05, 3.09, 3.09, 3.1, 3.12, 3.14]}, "guest_Voronoi_volume_A3": 15.8, "largest_move_of_the_host_A": 0.09, "guest_Bader_charge_e": -0.22, "segregation_energy_eV": 0.18}}], "lowest_form": {"segregation_energy_eV": {"r²SCAN": -0.42, "PBEsol": -0.38, "RPBE": -0.39}, "agreement": "The methods agree on the sign. In r²SCAN, PBEsol and RPBE the interface binds the guest. They span 0.04 eV, or 10% of the largest."}, "cohesion": {"method": "The cell is parted between its two materials by 13 Å of vacuum, with a dipole correction, and relaxed. The change in the work of separation is the guest's energy on the faces less that in its lowest form at the interface (Rice and Wang's measure), so a positive one strengthens it and a negative one embrittles it. This is ideal brittle parting, with no plasticity, and it matters only as far as the guest gathers there. r²SCAN relaxed 3 of the potential's forms on the faces. The two materials stay joined at the cell's second interface.", "lab_check": "This sort missed its lab check, of the sign of a guest's effect on adhesion. With the guest in the lowest form that counted on either face, r²SCAN (in some cases r²SCAN+rVV10) had the right sign in 12 of 13 cases where it lowers a measured adhesion, and in 6 of 11 where it raises one (3 of 11 before we found values on oxides' faces unsound, and stopped counting them). With the guest kept on the wire's face those were 9 of 13 and 9 of 11. Most of the measurements are loose, and a bare face can be far more reactive than a real one.", "doubts": ["Some of these results are doubtful; see the notes after them."], "with_the_guest_on_the_face_of_the_wire": {"form": "in place of Mo, 0.2 Å beyond the outermost plane of the face of Mo", "r²SCAN": {"site_without_the_guest": {"neighbours": "10 Mo at a mean 2.86 Å"}, "guest_to_neighbours_A": {"Mo": [2.76, 2.77, 2.78, 2.78, 2.87, 2.87, 3.09, 3.09, 3.21, 3.21]}, "largest_move_of_the_host_A": 0.08, "guest_Bader_charge_e": -0.3, "change_in_work_function_eV": -0.02, "segregation_energy_eV": -1.23}, "change_in_work_of_separation_eV_per_guest": {"r²SCAN": -0.81, "PBEsol": -0.8, "RPBE": -0.81}, "at_this_coverage": {"r²SCAN": {"J_m2": -0.13, "percent_of_the_clean_work": -2.6}}, "agreement": "The methods agree on the sign. In r²SCAN, PBEsol and RPBE it lowers the work of separation of the interface. They span 0.01 eV, or 1% of the largest."}, "with_the_guest_on_the_face_of_the_other_material": {"form": "added, 2.0 Å beyond the outermost plane of the face of TiN", "r²SCAN": {"guest_to_neighbours_A": {"Ti": [2.62, 2.62, 2.63], "N": [3.55, 3.59, 3.6]}, "largest_move_of_the_host_A": 0.03, "guest_Bader_charge_e": -0.77, "change_in_work_function_eV": -0.02, "segregation_energy_eV": -0.32}, "change_in_work_of_separation_eV_per_guest": {"r²SCAN": 0.1, "PBEsol": 0.04, "RPBE": -0.13}, "at_this_coverage": {"r²SCAN": {"J_m2": 0.02, "percent_of_the_clean_work": 0.3}}, "agreement": "The methods disagree on the sign. In RPBE it lowers the work of this parting, which isn't the easiest. In r²SCAN it raises the work of this parting, which isn't the easiest. In PBEsol the value is within 0.05 eV of zero. They span 0.23 eV, or 177% of the largest."}, "notes_on_the_results": {"doubts": ["In r²SCAN, PBEsol and RPBE, on the faces, the cell without the guest is magnetic, and the guest can change its moments."]}}, "structure": {"about": "The lowest form at the interface, relaxed in r²SCAN, in Å, from the guest outwards. The interface is normal to z.", "cell": [[7.276, 2.573, 0.0], [-1.819, 12.863, 0.0], [1.408, 1.398, 23.122]], "atoms": "Ga 0.00 0.00 0.00; Mo -0.95 2.54 0.00; Ti -0.05 -1.36 2.35; Mo 0.88 1.24 -2.25; Mo 2.72 -0.06 -0.02; Mo -2.74 -0.04 -0.01; Mo 0.81 -2.68 0.00; Mo -0.97 -1.39 -2.25; Ti 1.34 1.25 2.36; Mo 1.80 2.48 0.01; Ti -1.61 1.25 2.31; Mo -1.84 1.19 -2.18; Mo 1.73 -1.35 -2.21; Mo -1.88 -2.62 -0.01; N -0.10 0.39 3.50; Ti 2.93 -1.34 2.38; Ti -3.02 -1.34 2.36; Mo -0.05 3.78 -2.20; N 1.47 -2.17 3.54; N -1.48 -2.18 3.54; Mo 3.53 -2.67 0.01; Mo -3.70 2.48 0.02; Mo -0.06 -0.08 -4.46; Ti -0.12 3.82 2.33; Mo -3.69 -1.37 -2.22; Mo -0.08 -3.95 -2.24; N 2.85 0.39 3.55; N -3.02 0.39 3.54; Ti -1.37 -3.90 2.37; N 1.34 2.96 3.54; Ti 1.61 -3.89 2.36; N -1.59 2.97 3.53; Ti 1.41 -0.46 4.74; Ti -1.52 -0.46 4.73; Mo 0.83 5.05 0.02; Mo 2.68 3.78 -2.20; Ti -0.12 2.10 4.72; Mo -0.97 2.49 -4.44; Mo -2.80 3.77 -2.20; Mo 2.67 -0.09 -4.46; Mo -2.79 -0.08 -4.44; Mo 2.65 -3.94 -2.23; Mo 0.85 -2.66 -4.45; Ti 2.78 3.82 2.34; Mo -2.80 -3.95 -2.25; Mo -1.04 -5.26 0.00; Mo 1.77 2.49 -4.44; Mo -1.93 5.04 0.01; Ti -3.02 3.83 2.33; Mo -1.88 -2.65 -4.45; Mo 1.69 -5.28 -0.01; Ti 0.04 -3.03 4.74; N 0.13 -4.73 3.52; Ti 2.81 2.11 4.74; Ti -3.05 2.11 4.73; N -0.04 -1.32 6.00; Mo -3.69 2.48 -4.41; Mo 3.57 -2.65 -4.43; N 1.37 1.25 6.00; N -1.55 1.25 6.00; Ti -2.91 -3.03 4.75; Ti 2.99 -3.03 4.75; N -2.84 -4.74 3.53; N -0.15 5.55 3.53; N 3.08 -4.73 3.52; Mo 0.85 5.06 -4.43; Ti 1.30 4.69 4.74; N 2.91 -1.32 6.00; N -2.97 -1.32 6.00; Mo 0.85 1.20 -6.68; Ti -1.63 4.69 4.74; Ti 0.24 -6.46 2.34; Mo -0.96 -1.37 -6.69; Mo -0.97 -5.23 -4.44; Mo 0.83 -6.52 -2.20; Mo 1.75 6.34 -2.20; Ti 1.35 6.40 2.34; Mo -1.88 5.06 -4.43; Mo -1.88 1.20 -6.68; Mo 1.77 -1.37 -6.69; Mo 1.76 -5.23 -4.44; N -0.13 3.83 5.99; N 2.77 5.55 3.53; Mo -1.90 -6.52 -2.21; N -3.08 5.56 3.52; Ti -0.06 0.39 7.26; N -1.42 -3.89 6.00; N 1.53 -3.89 6.00; Ti -2.70 -6.46 2.35; Ti -1.34 -5.59 4.74; Ti 1.60 -5.59 4.74; N 2.80 3.83 6.00; Mo -0.05 3.77 -6.66; Ti 1.46 -2.19 7.26; Ti -1.48 -2.19 7.26; N -3.06 3.83 5.99; Mo -0.06 -3.94 -6.67; Mo -3.70 -1.37 -6.68; Ti 2.87 0.38 7.26; Ti -2.98 0.39 7.26; Ti 1.36 2.97 7.26; Ti -1.57 2.97 7.26; Mo 2.60 7.60 0.00; Mo 2.67 3.77 -6.67; Mo -2.78 3.77 -6.66; Mo 2.67 -3.94 -6.67; Mo -2.78 -3.95 -6.69; N 4.48 -3.89 5.99; N 1.39 -0.48 8.47; N -1.53 -0.47 8.46; Ti 0.07 -4.76 7.25; N -0.09 2.12 8.46; Ti 4.40 -2.20 7.26; N 1.27 6.40 5.99; N -1.67 6.40 5.99; Mo -0.06 -0.09 -8.92; N -0.03 -3.06 8.48; Ti 2.72 7.27 4.74; Ti -0.18 5.54 7.26; N 2.83 2.11 8.46; Ti 3.02 -4.76 7.25; N -3.01 2.12 8.46; Mo -0.98 2.48 -8.90; Mo 2.67 -0.08 -8.93; Mo 0.87 -2.66 -8.92; Mo -2.79 -0.09 -8.92; Mo 0.85 -6.52 -6.66; Mo 1.77 6.34 -6.66; Mo -2.79 -7.80 -4.44; Mo 1.75 2.48 -8.90; N 2.92 -3.05 8.48; Mo -1.87 -2.65 -8.92; Mo -1.88 -6.52 -6.67; N 4.31 -0.48 8.47; Ti 2.77 5.54 7.26; Ti -3.13 5.54 7.25; Ti -0.11 -1.33 9.66; N 1.33 4.69 8.46; N -1.61 4.69 8.46; Ti 1.36 1.25 9.66; Ti -1.53 1.26 9.66; Mo -3.71 2.48 -8.88; Ti 2.81 -1.33 9.66; Mo 0.84 5.05 -8.88; N -1.39 -5.62 8.47; N 1.57 -5.61 8.46; Mo -0.94 -5.24 -8.90; Mo -1.88 5.05 -8.86; Ti -0.08 3.84 9.65; Mo 1.78 -5.23 -8.88; Ti 1.44 -3.89 9.64; Ti -1.52 -3.90 9.65; Ti 4.26 1.25 9.66; Ti 2.84 3.84 9.66; Ti -3.03 3.85 9.64; Mo -3.67 -5.23 -8.91; Mo 0.80 1.17 -11.14; Mo -0.95 -1.37 -11.14; Ti 4.41 -3.89 9.63; Mo -1.95 1.16 -11.12; Mo 1.81 -1.35 -11.14; N 2.72 7.25 8.46; Ti 1.28 6.42 9.63; Ti -1.70 6.41 9.63; Mo -0.11 3.73 -11.09; Mo 0.02 -3.91 -11.11; Mo -3.72 -1.39 -11.14; Mo -2.79 3.74 -11.09; Mo 2.74 -3.91 -11.11; Mo -2.72 -3.92 -11.12; Mo -4.68 1.16 -11.10; Mo -2.77 -7.81 -8.87; Mo 1.80 6.33 -11.11; Mo 0.91 -6.51 -11.12; Mo -1.81 -6.50 -11.12"}, "run_times": ["relaxations with the learned potential PET-MAD, which propose the guest's sites, 3 runs (128 to 175 atoms): 129 to 148 s each on 16 vCPUs (AMD EPYC).", "r²SCAN relaxation, 15 runs (128 to 175 atoms): 151 to 1,267 s each on 8 vCPUs (AMD EPYC, AMD EPYC 9755, Intel Xeon).", "r²SCAN single point, with a search for lower electronic states, in the DFT code, 3 runs (128 to 175 atoms): 35 to 68 s each on one H200.", "r²SCAN single point, with a search for lower electronic states, in the DFT code, 8 runs (128 to 175 atoms): 759 to 2,377 s each on 16 vCPUs (AMD EPYC 9755, Intel Xeon, Intel Xeon 6975P-C).", "PBEsol stresses of the perfect crystal, for its lattice, in the DFT code (1 atoms): 5 s on 16 vCPUs (AMD EPYC).", "PBEsol single point, with a search for lower electronic states, in the DFT code, 2 runs (128 atoms): 269 to 325 s each on 16 vCPUs (AMD EPYC, Intel Xeon).", "RPBE stresses of the perfect crystal, for its lattice, in the DFT code (1 atoms): 4 s on 16 vCPUs (AMD EPYC).", "RPBE single point, with a search for lower electronic states, in the DFT code, 2 runs (128 atoms): 164 to 646 s each on 16 vCPUs (AMD EPYC, Intel Xeon).", "r²SCAN single point, with a search for lower electronic states, in the DFT code, 3 runs (175 to 176 atoms): 51 to 89 s each on one H100.", "PBEsol single point, with a search for lower electronic states, in the DFT code, 5 runs (175 to 176 atoms): 31 to 72 s each on one H100.", "RPBE single point, with a search for lower electronic states, in the DFT code, 4 runs (175 to 176 atoms): 31 to 82 s each on one H100.", "r²SCAN relaxation (175 atoms): 43 s on one H200.", "r²SCAN relaxation, in which at least one calculation stopped for want of memory, 2 runs: 597 to 771 s each on 16 vCPUs (AMD EPYC 9755, Intel Xeon 6975P-C).", "r²SCAN relaxation, 4 runs (175 to 176 atoms): 31 to 45 s each on one H100.", "RPBE single point, with a search for lower electronic states, in the DFT code (175 atoms): 37 s on one H200."]}